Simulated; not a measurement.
{"molecule": "ZrCl3(OEt)", "what": "The cross section and rate for the ionisation of trichloro(ethoxo)zirconium by electrons, with its polarisability, in the gas", "formula": "C2H5Cl3OZr", "ligands": {"OEt": "ethoxo"}, "about": "Each species is calculated as one molecule in vacuum, in its lowest form found. Molecules are chosen to fill series, and some have never been made.", "series": ["The ions of MCl3(OEt), in the gas", "The ions of ZrCl3X, in the gas", "The ions of ZrClₙ(OEt), in the gas", "The ions of ZrCl₄₋ₙ(OEt)ₙ, in the gas"], "method": {"structure": "The lowest form found of the neutral, a singlet, from starts that the learned potential OrbMol-v2 proposed. It was relaxed in ωB97X-D3(BJ), in PySCF.", "cross_section": "The binary-encounter-Bethe (BEB) model of Kim and Rudd (Phys. Rev. A 50, 3954), a formula with no fitted constant, on the binding and kinetic energies of Hartree–Fock orbitals from PySCF 2.15.1. Those are in def2-TZVP. The level with the largest share (68%) of the orbital that ωB97X-D3(BJ)'s ion lacks is moved to ωB97M-V's vertical ionisation energy, as is any that lies above that, and the others keep Hartree–Fock's energies, which are often too deep. The rates depend strongly on those levels, so they're rougher than the peak. It's the total over all the ions that a collision gives, but leaves out excitation followed by autoionisation. Orbitals of like energies are listed together. Atoms beyond Ne have that basis uncontracted, and SBKJC core potentials, after Huo and Kim (Chem. Phys. Lett. 319, 576). Ionisation from those cores is left out.", "on_G₀W₀'s_levels": "The same sum, on ωB97X-D3(BJ)'s orbitals in that basis, with their binding energies from PySCF's G₀W₀ (density-fitted, by analytic continuation), and with no level moved. Each estimates a band of the photoelectron spectrum, without spin–orbit coupling, though beyond about 20 eV a real band often breaks up into satellites. Levels that DFT puts deeper than 40 eV only keep DFT's energies, and are marked so. A level's make-up is Löwdin's, in the free atoms' orbitals.", "dipole_and_polarisability": "ωB97M-V without its VV10 term, in PySCF, with all electrons in x2c-TZVPPall and diffuse functions. The polarisability is the electronic part alone, from the dipole in small static fields."}, "checks_against_measurements": ["On 1 measured peak cross section of a transition metal's compound, BEB on Hartree–Fock's levels is off by 0.30 Å² (2.0%), but that is too few to judge. BEB on G₀W₀'s levels is off by 9.7%.", "The rates, and the cross sections away from the peak, aren't checked.", "On 23 measured first photoelectron bands of transition metals' compounds (mostly closed shells), G₀W₀ is off by a mean of 0.25 eV (2.6%) and at most 0.7 eV, which passes the limit of 5% that was set beforehand. Their deeper levels aren't checked.", "On 16 measured polarisabilities (of hydrides, halides, three metallocenes and OsO4), ωB97M-V is off by a mean of 0.31 Å³ (3.6%), which passes the limit of 6% that was set beforehand, as do its trends. It had no case like this one, so this counts as unchecked."], "vertical_ionisation_energy_eV": {"ωB97M-V": 11.17, "PBE0-D3(BJ)": 10.69, "r²SCAN-D4": 10.32, "B2GP-PLYP-D3(BJ)": 11.3, "CCSD(T)": 11.32}, "Hartree–Fock_orbitals_[binding_eV,kinetic_eV,electrons]": [[12.4, 23.5, 2], [12.5, 31.8, 4, "moved to the ionisation energy"], [13.1, 22.9, 2], [13.1, 29.6, 4], [13.6, 26.5, 2], [13.6, 30.4, 2], [14.2, 26.1, 6], [15.1, 31.2, 2], [15.3, 36.5, 2], [16.9, 45.1, 2], [18.3, 44.7, 2], [18.4, 31.3, 2], [23.5, 40.9, 2], [28.0, 41.0, 2], [29.2, 16.0, 6], [36.3, 69.8, 2], [43.9, 41.0, 6], [71.1, 27.8, 2], [306.7, 435.9, 4], [560.2, 794.4, 2]], "BEB_cross_section_Å²": {"12 eV": 0.167, "15 eV": 1.79, "20 eV": 6.26, "30 eV": 12.5, "50 eV": 17.7, "70 eV": 19.0, "100 eV": 18.6, "200 eV": 14.9, "500 eV": 8.75, "1000 eV": 5.31}, "its_peak": {"eV": 76, "Å²": 19.1}, "BEB_rate_coefficient_for_Maxwellian_electrons_m³_per_s": {"kT = 2 eV": {"value": 2.5e-16, "with_the_methods'_highest_and_lowest_ionisation_energies": [2.4e-16, 3.3e-16]}, "kT = 3 eV": {"value": 2.7e-15, "with_the_methods'_highest_and_lowest_ionisation_energies": [2.6e-15, 3.1e-15]}, "kT = 5 eV": {"value": 2.1e-14, "with_the_methods'_highest_and_lowest_ionisation_energies": [2.1e-14, 2.3e-14]}, "kT = 10 eV": {"value": 1.2e-13, "with_the_methods'_highest_and_lowest_ionisation_energies": [1.2e-13, 1.3e-13]}}, "on_G₀W₀'s_levels": {"G₀W₀_levels_[binding_eV,kinetic_eV,electrons,make-up]": [[11.5, 38.4, 4, "55% Cl 3p, 30% O 2p"], [11.6, 23.8, 2, "100% Cl 3p"], [12.1, 29.1, 4, "74% Cl 3p"], [12.2, 22.7, 2, "93% Cl 3p"], [12.6, 26.8, 4, "60% Cl 3p"], [13.1, 26.3, 6, "78% Cl 3p"], [14.1, 35.9, 2, "39% C 2p, 26% H 1s"], [14.3, 32.2, 2, "51% C 2p, 36% H 1s"], [15.3, 43.7, 2, "46% C 2p, 35% O 2p"], [16.8, 45.6, 2, "40% O 2p, 34% C 2p"], [17.0, 30.2, 2, "54% C 2p, 22% H 1s"], [21.1, 42.5, 2, "31% C 2s, 30% H 1s"], [24.3, 16.1, 6, "90% Cl 3s"], [24.6, 42.7, 2, "50% C 2s, 25% H 1s"], [30.9, 70.5, 2, "59% O 2s"], [38.6, 40.6, 6, "95% Zr 4p"], [62.5, 27.8, 2, "97% Zr 4s", "DFT's"], [280.8, 435.5, 4, "99% C 1s", "DFT's"], [524.0, 793.8, 2, "100% O 1s", "DFT's"]], "BEB_cross_section_Å²": {"12 eV": 0.126, "15 eV": 2.7, "20 eV": 7.8, "30 eV": 14.7, "50 eV": 20.4, "70 eV": 21.5, "100 eV": 20.9, "200 eV": 16.5, "500 eV": 9.63, "1000 eV": 5.82}, "its_peak": {"eV": 74, "Å²": 21.6}, "BEB_rate_coefficient_for_Maxwellian_electrons_m³_per_s": {"kT = 2 eV": 3.4e-16, "kT = 3 eV": 3.5e-15, "kT = 5 eV": 2.6e-14, "kT = 10 eV": 1.5e-13}, "agreement": "Its first level, at 11.48 eV, is 3% above ωB97M-V's vertical ionisation energy without its spin–orbit shift. Its peak is 13% above that on Hartree–Fock's levels, and its rate at kT = 3 eV is 32% above theirs."}, "in_ωB97M-V": {"dipole_moment_D": 3.69, "mean_polarisability_Å³": 16.8}, "atoms_in_ωB97X-D3(BJ)_Å": "Zr 0.000 0.000 0.000; Cl 2.189 0.735 0.387; Cl -1.341 1.776 -0.722; Cl -0.036 -1.738 -1.568; C -2.731 -0.216 2.858; C -1.411 -0.960 2.792; O -0.714 -0.629 1.604; H -3.258 -0.472 3.780; H -2.564 0.863 2.840; H -3.365 -0.483 2.010; H -1.566 -2.043 2.796; H -0.769 -0.702 3.639", "run_times": ["ωB97X-D3(BJ) relaxations of a neutral species, with its vibrations, and its single points in four functionals and with spin–orbit coupling, and its ions at that structure, its Hartree–Fock orbitals and its dipole in small fields, in PySCF (12 atoms): 1,718 s on 8 vCPUs (AMD EPYC).", "ωB97X-D3(BJ) single points of a neutral and its cation, with the neutral's Hartree–Fock orbitals and G0W0 levels, in PySCF (12 atoms): 121 s on 8 vCPUs (Intel Xeon)."]}